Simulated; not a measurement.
{"formula": "Zr0.25Hf0.75VSi", "space_group": "P4/nmm", "property": "random alloy", "of": {"alloy": "Zr1-xHfxVSi", "x": 0.75}, "method": {"name": "r²SCAN on a special quasirandom cell of 60 atoms, at 0 K and without the entropy of mixing", "program": "The DFT code, and icet 4.0 for the arrangement", "known_error": "We have no test on such alloys, and in our tests on eight alloys of two metals, the mixing energy missed the measured or fitted one by 17 meV per atom on average, and by 48 in Cu–Au."}, "notes": ["The cell's spins were started in the antiferromagnetic order that was found for ZrVSi. No other start was tried, so a lower state may exist, and a real alloy's spins may be disordered. The mixing energy is taken from each end member's own lowest state, which for HfVSi has no moments."], "values": {"mixing_energy_meV_per_atom": 0.8, "interaction_parameter_eV_per_shared_site": 0.012, "formation_energy_eV_per_atom": -0.789, "net_spin_moment_μB_per_atom": 0.0, "density_g_per_cm3": 8.18, "volume_Å3_per_atom": 15.95, "volume_above_vegards_law_percent": 0.0}, "structure": {"origin_choice": 2, "cell": {"a": 3.653, "c": 7.17}, "sites": [[{"Zr": 0.25, "Hf": 0.75}, "2c", 0.25, 0.25, 0.3603], ["V", "2a", 0.75, 0.25, 0], ["Si", "2c", 0.25, 0.25, 0.7538]], "relaxed_in": "r²SCAN", "starting_structure": "one between the relaxed ZrVSi and HfVSi, both begun in the structure of ZrVSi, which is a measured one from the Crystallography Open Database"}, "ground_state": {"method": "r²SCAN", "program": "dft", "energy_above_hull_meV_per_atom": 1}, "notes_on_the_results": {"notes": ["The mixing energy takes the end members on the cell's own k-points, and would be 1.2 meV per atom with them on their usual meshes. In our tests on small cells of metals, the k-points left errors of up to 4 meV per atom in the mixing energy.", "The cell ended with next to no moment.", "The structure is the supercell's average, in ZrVSi's symmetry, and the atoms lie up to 0.02 Å from its sites. A learned potential took the relaxation's first steps, and DFT finished it.", "The formation energy is relative to hcp Hf, ω-Zr (lower in r²SCAN than its usual form), bcc V and diamond Si."]}, "run_times": {"this_property": ["r²SCAN single point, 11 runs: from 6 s (6 atoms, 512 k-points, light settings) to 23 s (12 atoms, 256 k-points, spin-polarised, light settings) on 4 vCPUs (AMD EPYC), summing to 2.0 min.", "r²SCAN single point, 5 runs (12 atoms, spin-polarised): from 10 s (243 k-points, light settings) to 22 s (216 k-points, light settings) on 16 vCPUs, summing to 72 s.", "r²SCAN relaxation, 2 runs (6 atoms, 384 k-points, spin-polarised, 6 steps): 10 to 12 s each on 16 vCPUs (AMD EPYC).", "r²SCAN single point with band energies (12 atoms, 484 k-points, bands at 130 k-points, spin-polarised): 23 s on 16 vCPUs (AMD EPYC).", "The learned potential PET-OMat, first guess at the structure, which DFT may not use (6 atoms): 10 s on 4 vCPUs (AMD EPYC).", "r²SCAN single point, 11 runs: from 5 s (6 atoms, 486 k-points, light settings) to 66 s (12 atoms, 256 k-points, spin-polarised, light settings) on 4 vCPUs, summing to 3.9 min.", "r²SCAN single point, 4 runs: from 21 s (12 atoms, 256 k-points, spin-polarised, light settings) to 7.0 min (60 atoms, 108 k-points) on 16 vCPUs (Intel Xeon), summing to 9.8 min.", "r²SCAN relaxation, 4 runs (spin-polarised): from 13 s (6 atoms, 384 k-points, 4 steps) to 17 min (60 atoms, 50 k-points, 5 steps) on 16 vCPUs, summing to 28 min.", "r²SCAN single point with band energies (6 atoms, 486 k-points, bands at 234 k-points): 30 s on 4 vCPUs (Intel Xeon).", "The learned potential PET-OMat, relaxations of the shaken end members, with the choice of their supercell (60 atoms): 16 s on 4 vCPUs (Intel Xeon).", "icet and the learned potential PET-OMat, search for a special quasirandom structure, and its relaxation to start DFT from (60 atoms): 13 s on 4 vCPUs (Intel Xeon).", "Together these used 11 vCPU-hours.", "Its runs, timed or not, include those on its pure end members."]}}